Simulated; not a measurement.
{"material": "amorphous B₀.₉Ti₀.₁O₁.₅₅ on GaN", "family": "amorphous insulators on GaN and silicon carbide", "design": {"channel": "GaN", "host": "B", "guest": "Ti", "share": 0.1, "nitrogen": 0}, "what": "one periodic stack of amorphous B₀.₉Ti₀.₁O₁.₅₅ and GaN(0001), with two interfaces", "formula": "Ga120Ti5B46H18N120O88", "method": "Quenched from the melt with the learned potential PET-MAD, and partly relaxed in r²SCAN with the channel's inner planes held. The barriers use this stack's line-up, HSE06 edges for the channel, and dielectric-dependent PBE0 edges for the vibrating glass. The channel is two mirrored halves, whose backs are capped with hydrogen and face each other across a gap.", "check_against_measurements": {"summary": "Barriers for holes were compared with 18 photoemission values from three groups, mostly of simple oxides on GaN. A change of insulator within one group's values was 0.63 eV off, against 1.03 eV for predicting no change, but among the metal oxides alone it was hardly better than predicting no change. Barriers for electrons failed the same check (1.6 eV off, no better than no change), and oxynitrides, the interface's own dipole and the other properties are unchecked.", "properties": {"barrier for holes": {"bar": "missed, with an error in a change of 0.63 eV, where 0.5 was allowed and predicting no change gives 1.03", "least_change_taken_as_resolved": "0.65 eV"}}, "failed": {"barrier for electrons": "an error in a change of 1.63 eV, against a bar of 0.50 and 1.60 for predicting no change"}}, "caveats": ["The hybrid's gaps of these glasses can miss those of real films by about 2 eV either way. Silica's is 9.9 eV against a measured 8.9 (Afanas'ev and Stesmans, 2000), and MgO's barriers on GaN are 2.3 eV for holes and 0.1 for electrons, against a measured 1.2 and 2.8 (Supardan and colleagues, 2019)."], "caution": "Some of these results are doubtful; see the notes after them.", "quench_ps": 13.8, "barriers_ev": {"electrons": 2.693, "holes": 2.826}, "r2scan_gap_at_one_k_point_ev": 2.406, "largest_force_left_ev_angstrom": 0.141, "structure_from_learned_potential": {"lattice_angstrom": [[9.567, 5.524, 0.0], [-9.567, 5.524, 0.0], [0.0, 0.0, 46.785]], "sites_fractional": [["Ga", 0.0012, 0.497, 0.6], ["Ga", 0.1716, 0.8326, 0.5979], ["Ga", 0.996, 0.9905, 0.6004], ["Ga", 0.1681, 0.3302, 0.5987], ["Ga", 0.3335, 0.6626, 0.5982], ["Ga", 0.3319, 0.1654, 0.5996], ["Ga", 0.5019, 0.5009, 0.5992], ["Ga", 0.659, 0.8315, 0.5989], ["Ga", 0.4933, 0.9968, 0.5987], ["Ga", 0.6659, 0.3323, 0.5999], ["Ga", 0.8311, 0.6678, 0.5972], ["Ga", 0.8276, 0.1605, 0.5995], ["N", 0.1661, 0.6616, 0.5856], ["N", 0.3329, 0.0017, 0.5843], ["N", 0.1614, 0.1579, 0.5863], ["N", 0.335, 0.4969, 0.5849], ["N", 0.4965, 0.8331, 0.5845], ["N", 0.5004, 0.3334, 0.5862], ["N", 0.6658, 0.6694, 0.5849], ["N", 0.8312, 0.995, 0.5866], ["N", 0.6626, 0.165, 0.5861], ["N", 0.8339, 0.5003, 0.5867], ["N", 0.0015, 0.8284, 0.5855], ["N", 0.997, 0.3266, 0.5867], ["Ga", 0.1667, 0.6659, 0.5441], ["Ga", 0.3337, 0.0007, 0.5436], ["Ga", 0.1661, 0.165, 0.5445], ["Ga", 0.3339, 0.4998, 0.5438], ["Ga", 0.4996, 0.8335, 0.5436], ["Ga", 0.5, 0.3332, 0.5445], ["Ga", 0.666, 0.6672, 0.5436], ["Ga", 0.8333, 0.9992, 0.5445], ["Ga", 0.6657, 0.1663, 0.5443], ["Ga", 0.8337, 0.4998, 0.5444], ["Ga", 0.0007, 0.8332, 0.5439], ["Ga", 0.9997, 0.3322, 0.5446], ["N", 0.0, 0.5, 0.5305], ["N", 0.1667, 0.8333, 0.5305], ["N", 0.0, 0.0, 0.5305], ["N", 0.1667, 0.3333, 0.5305], ["N", 0.3333, 0.6667, 0.5305], ["N", 0.3333, 0.1667, 0.5305], ["N", 0.5, 0.5, 0.5305], ["N", 0.6667, 0.8333, 0.5305], ["N", 0.5, 0.0, 0.5305], ["N", 0.6667, 0.3333, 0.5305], ["N", 0.8333, 0.6667, 0.5305], ["N", 0.8333, 0.1667, 0.5305], ["Ga", 0.0, 0.5, 0.4887], ["Ga", 0.1667, 0.8333, 0.4887], ["Ga", 0.0, 0.0, 0.4887], ["Ga", 0.1667, 0.3333, 0.4887], ["Ga", 0.3333, 0.6667, 0.4887], ["Ga", 0.3333, 0.1667, 0.4887], ["Ga", 0.5, 0.5, 0.4887], ["Ga", 0.6667, 0.8333, 0.4887], ["Ga", 0.5, 0.0, 0.4887], ["Ga", 0.6667, 0.3333, 0.4887], ["Ga", 0.8333, 0.6667, 0.4887], ["Ga", 0.8333, 0.1667, 0.4887], ["N", 0.1667, 0.6667, 0.475], ["N", 0.3333, 1.0, 0.475], ["N", 0.1667, 0.1667, 0.475], ["N", 0.3333, 0.5, 0.475], ["N", 0.5, 0.8333, 0.475], ["N", 0.5, 0.3333, 0.475], ["N", 0.6667, 0.6667, 0.475], ["N", 0.8333, 1.0, 0.475], ["N", 0.6667, 0.1667, 0.475], ["N", 0.8333, 0.5, 0.475], ["N", 0.0, 0.8333, 0.475], ["N", 1.0, 0.3333, 0.475], ["Ga", 0.1667, 0.6667, 0.4332], ["Ga", 0.3333, 1.0, 0.4332], ["Ga", 0.1667, 0.1667, 0.4332], ["Ga", 0.3333, 0.5, 0.4332], ["Ga", 0.5, 0.8333, 0.4332], ["Ga", 0.5, 0.3333, 0.4332], ["Ga", 0.6667, 0.6667, 0.4332], ["Ga", 0.8333, 1.0, 0.4332], ["Ga", 0.6667, 0.1667, 0.4332], ["Ga", 0.8333, 0.5, 0.4332], ["Ga", 0.0, 0.8333, 0.4332], ["Ga", 1.0, 0.3333, 0.4332], ["N", 0.0, 0.5, 0.4195], ["N", 0.1667, 0.8333, 0.4195], ["N", 0.0, 0.0, 0.4195], ["N", 0.1667, 0.3333, 0.4195], ["N", 0.3333, 0.6667, 0.4195], ["N", 0.3333, 0.1667, 0.4195], ["N", 0.5, 0.5, 0.4195], ["N", 0.6667, 0.8333, 0.4195], ["N", 0.5, 0.0, 0.4195], ["N", 0.6667, 0.3333, 0.4195], ["N", 0.8333, 0.6667, 0.4195], ["N", 0.8333, 0.1667, 0.4195], ["Ga", 0.0, 0.5, 0.3777], ["Ga", 0.1667, 0.8333, 0.3777], ["Ga", 0.0, 0.0, 0.3777], ["Ga", 0.1667, 0.3333, 0.3777], ["Ga", 0.3333, 0.6667, 0.3777], ["Ga", 0.3333, 0.1667, 0.3777], ["Ga", 0.5, 0.5, 0.3777], ["Ga", 0.6667, 0.8333, 0.3777], ["Ga", 0.5, 0.0, 0.3777], ["Ga", 0.6667, 0.3333, 0.3777], ["Ga", 0.8333, 0.6667, 0.3777], ["Ga", 0.8333, 0.1667, 0.3777], ["N", 0.1667, 0.6667, 0.364], ["N", 0.3333, 1.0, 0.364], ["N", 0.1667, 0.1667, 0.364], ["N", 0.3333, 0.5, 0.364], ["N", 0.5, 0.8333, 0.364], ["N", 0.5, 0.3333, 0.364], ["N", 0.6667, 0.6667, 0.364], ["N", 0.8333, 1.0, 0.364], ["N", 0.6667, 0.1667, 0.364], ["N", 0.8333, 0.5, 0.364], ["N", 0.0, 0.8333, 0.364], ["N", 1.0, 0.3333, 0.364], ["H", 0.3333, 1.0, 0.3422], ["H", 0.1667, 0.1667, 0.3422], ["H", 0.3333, 0.5, 0.3422], ["H", 0.5, 0.8333, 0.3422], ["H", 0.6667, 0.6667, 0.3422], ["H", 0.6667, 0.1667, 0.3422], ["H", 0.8333, 0.5, 0.3422], ["H", 0.0, 0.8333, 0.3422], ["H", 1.0, 0.3333, 0.3422], ["Ga", 0.9995, 0.4936, 0.0009], ["Ga", 0.1688, 0.8331, 0.999], ["Ga", 0.9976, 0.9957, 0.9997], ["Ga", 0.1609, 0.3263, 0.0008], ["Ga", 0.3437, 0.6672, 0.9976], ["Ga", 0.3328, 0.1653, 0.999], ["Ga", 0.4995, 0.498, 0.0068], ["Ga", 0.6717, 0.8361, 0.0018], ["Ga", 0.4998, 0.9986, 0.0016], ["Ga", 0.6678, 0.3308, 0.0004], ["Ga", 0.8352, 0.6643, 0.9994], ["Ga", 0.8296, 0.1626, 0.0002], ["N", 0.1723, 0.6645, 0.0114], ["N", 0.3333, 0.0003, 0.0137], ["N", 0.1648, 0.1626, 0.0133], ["N", 0.3307, 0.4959, 0.0136], ["N", 0.5018, 0.8302, 0.0146], ["N", 0.4996, 0.3316, 0.0143], ["N", 0.6678, 0.6655, 0.0138], ["N", 0.8359, 0.0008, 0.0153], ["N", 0.6652, 0.1655, 0.0148], ["N", 0.8352, 0.4986, 0.0135], ["N", 0.0006, 0.8296, 0.0135], ["N", 0.9963, 0.3272, 0.0149], ["Ga", 0.1681, 0.667, 0.0544], ["Ga", 0.3332, 0.0002, 0.0552], ["Ga", 0.1661, 0.1656, 0.055], ["Ga", 0.3314, 0.4999, 0.0559], ["Ga", 0.5, 0.8327, 0.0557], ["Ga", 0.4997, 0.3312, 0.0562], ["Ga", 0.6686, 0.6682, 0.0562], ["Ga", 0.8345, 0.0012, 0.056], ["Ga", 0.667, 0.1664, 0.0558], ["Ga", 0.8336, 0.4998, 0.0553], ["Ga", 0.0005, 0.8333, 0.055], ["Ga", 0.9988, 0.3318, 0.0559], ["N", 0.0, 0.5, 0.0692], ["N", 0.1667, 0.8333, 0.0692], ["N", 0.0, 0.0, 0.0692], ["N", 0.1667, 0.3333, 0.0692], ["N", 0.3333, 0.6667, 0.0692], ["N", 0.3333, 0.1667, 0.0692], ["N", 0.5, 0.5, 0.0692], ["N", 0.6667, 0.8333, 0.0692], ["N", 0.5, 0.0, 0.0692], ["N", 0.6667, 0.3333, 0.0692], ["N", 0.8333, 0.6667, 0.0692], ["N", 0.8333, 0.1667, 0.0692], ["Ga", 0.0, 0.5, 0.111], ["Ga", 0.1667, 0.8333, 0.111], ["Ga", 0.0, 0.0, 0.111], ["Ga", 0.1667, 0.3333, 0.111], ["Ga", 0.3333, 0.6667, 0.111], ["Ga", 0.3333, 0.1667, 0.111], ["Ga", 0.5, 0.5, 0.111], ["Ga", 0.6667, 0.8333, 0.111], ["Ga", 0.5, 0.0, 0.111], ["Ga", 0.6667, 0.3333, 0.111], ["Ga", 0.8333, 0.6667, 0.111], ["Ga", 0.8333, 0.1667, 0.111], ["N", 0.1667, 0.6667, 0.1247], ["N", 0.3333, 1.0, 0.1247], ["N", 0.1667, 0.1667, 0.1247], ["N", 0.3333, 0.5, 0.1247], ["N", 0.5, 0.8333, 0.1247], ["N", 0.5, 0.3333, 0.1247], ["N", 0.6667, 0.6667, 0.1247], ["N", 0.8333, 1.0, 0.1247], ["N", 0.6667, 0.1667, 0.1247], ["N", 0.8333, 0.5, 0.1247], ["N", 0.0, 0.8333, 0.1247], ["N", 1.0, 0.3333, 0.1247], ["Ga", 0.1667, 0.6667, 0.1665], ["Ga", 0.3333, 1.0, 0.1665], ["Ga", 0.1667, 0.1667, 0.1665], ["Ga", 0.3333, 0.5, 0.1665], ["Ga", 0.5, 0.8333, 0.1665], ["Ga", 0.5, 0.3333, 0.1665], ["Ga", 0.6667, 0.6667, 0.1665], ["Ga", 0.8333, 1.0, 0.1665], ["Ga", 0.6667, 0.1667, 0.1665], ["Ga", 0.8333, 0.5, 0.1665], ["Ga", 0.0, 0.8333, 0.1665], ["Ga", 1.0, 0.3333, 0.1665], ["N", 0.0, 0.5, 0.1802], ["N", 0.1667, 0.8333, 0.1802], ["N", 0.0, 0.0, 0.1802], ["N", 0.1667, 0.3333, 0.1802], ["N", 0.3333, 0.6667, 0.1802], ["N", 0.3333, 0.1667, 0.1802], ["N", 0.5, 0.5, 0.1802], ["N", 0.6667, 0.8333, 0.1802], ["N", 0.5, 0.0, 0.1802], ["N", 0.6667, 0.3333, 0.1802], ["N", 0.8333, 0.6667, 0.1802], ["N", 0.8333, 0.1667, 0.1802], ["Ga", 0.0, 0.5, 0.2221], ["Ga", 0.1667, 0.8333, 0.2221], ["Ga", 0.0, 0.0, 0.2221], ["Ga", 0.1667, 0.3333, 0.2221], ["Ga", 0.3333, 0.6667, 0.2221], ["Ga", 0.3333, 0.1667, 0.2221], ["Ga", 0.5, 0.5, 0.2221], ["Ga", 0.6667, 0.8333, 0.2221], ["Ga", 0.5, 0.0, 0.2221], ["Ga", 0.6667, 0.3333, 0.2221], ["Ga", 0.8333, 0.6667, 0.2221], ["Ga", 0.8333, 0.1667, 0.2221], ["N", 0.1667, 0.6667, 0.2357], ["N", 0.3333, 1.0, 0.2357], ["N", 0.1667, 0.1667, 0.2357], ["N", 0.3333, 0.5, 0.2357], ["N", 0.5, 0.8333, 0.2357], ["N", 0.5, 0.3333, 0.2357], ["N", 0.6667, 0.6667, 0.2357], ["N", 0.8333, 1.0, 0.2357], ["N", 0.6667, 0.1667, 0.2357], ["N", 0.8333, 0.5, 0.2357], ["N", 0.0, 0.8333, 0.2357], ["N", 1.0, 0.3333, 0.2357], ["H", 0.3333, 1.0, 0.2575], ["H", 0.1667, 0.1667, 0.2575], ["H", 0.3333, 0.5, 0.2575], ["H", 0.5, 0.8333, 0.2575], ["H", 0.6667, 0.6667, 0.2575], ["H", 0.6667, 0.1667, 0.2575], ["H", 0.8333, 0.5, 0.2575], ["H", 0.0, 0.8333, 0.2575], ["H", 1.0, 0.3333, 0.2575], ["O", 0.5438, 0.7742, 0.9186], ["O", 0.6108, 0.6462, 0.7618], ["O", 0.6968, 0.8858, 0.7737], ["O", 0.483, 0.7467, 0.6801], ["B", 0.603, 0.3757, 0.7974], ["O", 0.095, 0.8598, 0.7614], ["B", 0.922, 0.8224, 0.6531], ["O", 0.1187, 0.455, 0.9218], ["O", 0.9946, 0.4562, 0.9623], ["O", 0.6121, 0.8213, 0.6386], ["O", 0.5913, 0.1645, 0.8555], ["O", 0.1758, 0.2683, 0.7432], ["B", 0.9048, 0.6808, 0.8053], ["B", 0.1415, 0.6805, 0.8169], ["O", 0.2048, 0.3169, 0.9008], ["B", 0.9923, 0.7566, 0.7027], ["O", 0.4644, 0.9582, 0.6383], ["B", 0.7486, 0.0204, 0.7642], ["O", 0.1788, 0.8655, 0.9609], ["O", 0.0993, 0.031, 0.7306], ["O", 0.6918, 0.939, 0.8677], ["O", 0.0116, 0.1127, 0.8742], ["O", 0.3665, 0.5418, 0.9164], ["O", 0.0193, 0.6788, 0.814], ["B", 0.1103, 0.5826, 0.9165], ["O", 0.4772, 0.4072, 0.706], ["O", 0.0282, 0.5704, 0.8945], ["B", 0.6569, 0.2703, 0.8371], ["O", 0.6107, 0.1113, 0.6861], ["O", 0.81, 0.6936, 0.6387], ["B", 0.5462, 0.5719, 0.7857], ["B", 0.6181, 0.3621, 0.9388], ["O", 0.1424, 0.3463, 0.9622], ["O", 0.6872, 0.5615, 0.6796], ["B", 0.9722, 0.4103, 0.6614], ["B", 0.0767, 0.4105, 0.9521], ["O", 0.2846, 0.6908, 0.7112], ["O", 0.9526, 0.8045, 0.6799], ["O", 0.725, 0.6998, 0.8701], ["O", 0.825, 0.9159, 0.9194], ["O", 0.7908, 0.3126, 0.8278], ["O", 0.2741, 0.2655, 0.8049], ["O", 0.3427, 0.4476, 0.8395], ["O", 0.2303, 0.0419, 0.8203], ["O", 0.4996, 0.9652, 0.9634], ["B", 0.5934, 0.4378, 0.6921], ["B", 0.5367, 0.1744, 0.6873], ["O", 0.3253, 0.8642, 0.6785], ["O", 0.6741, 0.3372, 0.7788], ["B", 0.031, 0.2876, 0.6988], ["O", 0.2228, 0.3343, 0.6348], ["O", 0.7104, 0.8652, 0.9629], ["O", 0.2972, 0.2265, 0.8539], ["O", 0.2161, 0.9918, 0.8691], ["B", 0.9464, 0.6326, 0.8922], ["Ti", 0.6953, 0.8186, 0.8921], ["B", 0.68, 0.591, 0.6514], ["O", 0.4842, 0.6208, 0.8039], ["O", 0.4115, 0.8683, 0.8692], ["O", 0.8649, 0.4123, 0.677], ["O", 0.3761, 0.1595, 0.6369], ["B", 0.2536, 0.3216, 0.6613], ["B", 0.2373, 0.0009, 0.898], ["O", 0.5598, 0.5241, 0.6372], ["O", 0.2065, 0.8439, 0.636], ["B", 0.8407, 0.916, 0.9488], ["B", 0.745, 0.946, 0.7162], ["B", 0.2505, 0.134, 0.7988], ["B", 0.1052, 0.1555, 0.7253], ["B", 0.15, 0.997, 0.7544], ["O", 0.8073, 0.6764, 0.8244], ["O", 0.5859, 0.3322, 0.8256], ["O", 0.726, 0.4747, 0.9249], ["B", 0.6669, 0.7806, 0.7542], ["O", 0.1971, 0.4714, 0.7638], ["O", 0.0314, 0.165, 0.7029], ["O", 0.1022, 0.7334, 0.7022], ["O", 0.4922, 0.3062, 0.9254], ["O", 0.923, 0.6892, 0.9163], ["B", 0.1448, 0.3741, 0.7427], ["O", 0.8961, 0.6295, 0.8659], ["O", 0.6276, 0.331, 0.6876], ["O", 0.9764, 0.9409, 0.6385], ["O", 0.6372, 0.3076, 0.9628], ["O", 0.7925, 0.1369, 0.9617], ["O", 0.5418, 0.4482, 0.789], ["B", 0.9626, 0.7517, 0.7548], ["B", 0.1209, 0.5134, 0.7793], ["B", 0.2343, 0.7647, 0.6964], ["O", 0.0254, 0.4864, 0.638], ["O", 0.2796, 0.1203, 0.9124], ["O", 0.7733, 0.1161, 0.6373], ["B", 0.3992, 0.4725, 0.7016], ["O", 0.7735, 0.124, 0.7827], ["O", 0.9651, 0.9723, 0.9613], ["B", 0.3644, 0.2006, 0.9345], ["O", 0.8091, 0.6507, 0.9612], ["O", 0.1915, 0.6237, 0.7973], ["O", 0.4, 0.1268, 0.6859], ["O", 0.2495, 0.0984, 0.7709], ["B", 0.3379, 0.1622, 0.6639], ["O", 0.9782, 0.4393, 0.7782], ["O", 0.7751, 0.0516, 0.7356], ["O", 0.6962, 0.3493, 0.6387], ["O", 0.304, 0.4338, 0.6802], ["O", 0.1877, 0.687, 0.9342], ["O", 0.7572, 0.9738, 0.6879], ["O", 0.0644, 0.3806, 0.7211], ["B", 0.4061, 0.5792, 0.8281], ["Ti", 0.6476, 0.9959, 0.944], ["B", 0.3085, 0.3153, 0.8323], ["O", 0.2482, 0.204, 0.6726], ["B", 0.2369, 0.4385, 0.9135], ["O", 0.6969, 0.8128, 0.7258], ["B", 0.1926, 0.8173, 0.9359], ["O", 0.4187, 0.583, 0.7174], ["O", 0.2188, 0.7413, 0.8405], ["O", 0.0122, 0.3202, 0.672], ["B", 0.4375, 0.6632, 0.9334], ["B", 0.8196, 0.6029, 0.9355], ["O", 0.2137, 0.8788, 0.91], ["O", 0.8748, 0.6808, 0.7768], ["Ti", 0.653, 0.9998, 0.6618], ["O", 0.4072, 0.6589, 0.9613], ["B", 0.3276, 0.8891, 0.6499], ["B", 0.3921, 0.6747, 0.7024], ["Ti", 0.5821, 0.0168, 0.8746], ["B", 0.8094, 0.6702, 0.8539], ["B", 0.4788, 0.7314, 0.6507], ["B", 0.1062, 0.2093, 0.8872], ["O", 0.3181, 0.185, 0.9614], ["O", 0.6215, 0.0683, 0.9107], ["O", 0.3606, 0.6548, 0.6366], ["O", 0.3988, 0.6787, 0.8442], ["B", 0.248, 0.0873, 0.8484], ["Ti", 0.8109, 0.3008, 0.7898], ["B", 0.3431, 0.7606, 0.8505], ["B", 0.7405, 0.3679, 0.6652], ["O", 0.915, 0.723, 0.7274]]}, "structure_after_r2scan": {"lattice_angstrom": [[9.567, 5.524, 0.0], [-9.567, 5.524, 0.0], [0.0, 0.0, 46.785]], "sites_fractional": [["Ga", 0.0026, 0.5006, 0.6], ["Ga", 0.1728, 0.8339, 0.5981], ["Ga", 0.9979, 0.9931, 0.6008], ["Ga", 0.1682, 0.3319, 0.5991], ["Ga", 0.3352, 0.664, 0.5987], ["Ga", 0.3337, 0.1671, 0.5997], ["Ga", 0.5044, 0.503, 0.5992], ["Ga", 0.6607, 0.8344, 0.5995], ["Ga", 0.4946, 0.9983, 0.5986], ["Ga", 0.6675, 0.3341, 0.6], ["Ga", 0.8324, 0.67, 0.5976], ["Ga", 0.8292, 0.1632, 0.5999], ["N", 0.1686, 0.6639, 0.5856], ["N", 0.3341, 0.0035, 0.5844], ["N", 0.1632, 0.1608, 0.5867], ["N", 0.3361, 0.4978, 0.5853], ["N", 0.4982, 0.8347, 0.5846], ["N", 0.5019, 0.3351, 0.5863], ["N", 0.6677, 0.6724, 0.5851], ["N", 0.8327, 0.9974, 0.5869], ["N", 0.664, 0.1664, 0.5862], ["N", 0.8345, 0.5026, 0.5866], ["N", 0.0028, 0.8305, 0.5858], ["N", 0.9978, 0.3298, 0.5869], ["Ga", 0.1671, 0.6662, 0.5442], ["Ga", 0.3339, 0.0009, 0.5436], ["Ga", 0.1662, 0.1654, 0.5447], ["Ga", 0.334, 0.4998, 0.5441], ["Ga", 0.4998, 0.8336, 0.5437], ["Ga", 0.5002, 0.3335, 0.5445], ["Ga", 0.6664, 0.6677, 0.5438], ["Ga", 0.8333, 0.9995, 0.5448], ["Ga", 0.6659, 0.1665, 0.5444], ["Ga", 0.8337, 0.5002, 0.5445], ["Ga", 0.0008, 0.8334, 0.5441], ["Ga", 0.9996, 0.3327, 0.5447], ["N", 0.0, 0.5, 0.5305], ["N", 0.1667, 0.8333, 0.5305], ["N", 0.0, 0.0, 0.5305], ["N", 0.1667, 0.3333, 0.5305], ["N", 0.3333, 0.6667, 0.5305], ["N", 0.3333, 0.1667, 0.5305], ["N", 0.5, 0.5, 0.5305], ["N", 0.6667, 0.8333, 0.5305], ["N", 0.5, 0.0, 0.5305], ["N", 0.6667, 0.3333, 0.5305], ["N", 0.8333, 0.6667, 0.5305], ["N", 0.8333, 0.1667, 0.5305], ["Ga", 0.0, 0.5, 0.4887], ["Ga", 0.1667, 0.8333, 0.4887], ["Ga", 0.0, 0.0, 0.4887], ["Ga", 0.1667, 0.3333, 0.4887], ["Ga", 0.3333, 0.6667, 0.4887], ["Ga", 0.3333, 0.1667, 0.4887], ["Ga", 0.5, 0.5, 0.4887], ["Ga", 0.6667, 0.8333, 0.4887], ["Ga", 0.5, 0.0, 0.4887], ["Ga", 0.6667, 0.3333, 0.4887], ["Ga", 0.8333, 0.6667, 0.4887], ["Ga", 0.8333, 0.1667, 0.4887], ["N", 0.1667, 0.6667, 0.475], ["N", 0.3333, 1.0, 0.475], ["N", 0.1667, 0.1667, 0.475], ["N", 0.3333, 0.5, 0.475], ["N", 0.5, 0.8333, 0.475], ["N", 0.5, 0.3333, 0.475], ["N", 0.6667, 0.6667, 0.475], ["N", 0.8333, 1.0, 0.475], ["N", 0.6667, 0.1667, 0.475], ["N", 0.8333, 0.5, 0.475], ["N", 0.0, 0.8333, 0.475], ["N", 1.0, 0.3333, 0.475], ["Ga", 0.1667, 0.6667, 0.4332], ["Ga", 0.3333, 1.0, 0.4332], ["Ga", 0.1667, 0.1667, 0.4332], ["Ga", 0.3333, 0.5, 0.4332], ["Ga", 0.5, 0.8333, 0.4332], ["Ga", 0.5, 0.3333, 0.4332], ["Ga", 0.6667, 0.6667, 0.4332], ["Ga", 0.8333, 1.0, 0.4332], ["Ga", 0.6667, 0.1667, 0.4332], ["Ga", 0.8333, 0.5, 0.4332], ["Ga", 0.0, 0.8333, 0.4332], ["Ga", 1.0, 0.3333, 0.4332], ["N", 0.0, 0.5, 0.4195], ["N", 0.1667, 0.8333, 0.4195], ["N", 0.0, 0.0, 0.4195], ["N", 0.1667, 0.3333, 0.4195], ["N", 0.3333, 0.6667, 0.4195], ["N", 0.3333, 0.1667, 0.4195], ["N", 0.5, 0.5, 0.4195], ["N", 0.6667, 0.8333, 0.4195], ["N", 0.5, 0.0, 0.4195], ["N", 0.6667, 0.3333, 0.4195], ["N", 0.8333, 0.6667, 0.4195], ["N", 0.8333, 0.1667, 0.4195], ["Ga", 0.0, 0.5, 0.3777], ["Ga", 0.1667, 0.8333, 0.3777], ["Ga", 0.0, 0.0, 0.3777], ["Ga", 0.1667, 0.3333, 0.3777], ["Ga", 0.3333, 0.6667, 0.3777], ["Ga", 0.3333, 0.1667, 0.3777], ["Ga", 0.5, 0.5, 0.3777], ["Ga", 0.6667, 0.8333, 0.3777], ["Ga", 0.5, 0.0, 0.3777], ["Ga", 0.6667, 0.3333, 0.3777], ["Ga", 0.8333, 0.6667, 0.3777], ["Ga", 0.8333, 0.1667, 0.3777], ["N", 0.1667, 0.6667, 0.364], ["N", 0.3333, 1.0, 0.364], ["N", 0.1667, 0.1667, 0.364], ["N", 0.3333, 0.5, 0.364], ["N", 0.5, 0.8333, 0.364], ["N", 0.5, 0.3333, 0.364], ["N", 0.6667, 0.6667, 0.364], ["N", 0.8333, 1.0, 0.364], ["N", 0.6667, 0.1667, 0.364], ["N", 0.8333, 0.5, 0.364], ["N", 0.0, 0.8333, 0.364], ["N", 1.0, 0.3333, 0.364], ["H", 0.3333, 1.0, 0.3422], ["H", 0.1667, 0.1667, 0.3422], ["H", 0.3333, 0.5, 0.3422], ["H", 0.5, 0.8333, 0.3422], ["H", 0.6667, 0.6667, 0.3422], ["H", 0.6667, 0.1667, 0.3422], ["H", 0.8333, 0.5, 0.3422], ["H", 0.0, 0.8333, 0.3422], ["H", 1.0, 0.3333, 0.3422], ["Ga", 0.9987, 0.497, 0.0011], ["Ga", 0.1692, 0.8376, 0.9983], ["Ga", 0.9958, 0.9966, 0.9995], ["Ga", 0.1614, 0.3301, 0.9997], ["Ga", 0.3435, 0.6701, 0.9979], ["Ga", 0.333, 0.1705, 0.9986], ["Ga", 0.4993, 0.4992, 0.0058], ["Ga", 0.6697, 0.8373, 0.0018], ["Ga", 0.5003, 0.0016, 0.0015], ["Ga", 0.6669, 0.3324, 0.0001], ["Ga", 0.8316, 0.664, 0.9992], ["Ga", 0.8298, 0.1654, 0.0008], ["N", 0.1724, 0.6689, 0.0111], ["N", 0.3334, 0.0046, 0.0132], ["N", 0.1634, 0.1649, 0.0128], ["N", 0.3308, 0.4981, 0.0133], ["N", 0.5015, 0.8332, 0.0147], ["N", 0.5008, 0.3341, 0.0145], ["N", 0.6666, 0.6676, 0.0139], ["N", 0.8351, 0.0023, 0.0153], ["N", 0.6655, 0.1678, 0.0149], ["N", 0.8338, 0.4999, 0.0137], ["N", 0.9991, 0.8301, 0.0129], ["N", 0.9974, 0.3306, 0.0148], ["Ga", 0.1682, 0.6678, 0.0543], ["Ga", 0.3333, 0.0009, 0.055], ["Ga", 0.1658, 0.1661, 0.0547], ["Ga", 0.3314, 0.4999, 0.0557], ["Ga", 0.5001, 0.8333, 0.0557], ["Ga", 0.5001, 0.3318, 0.0561], ["Ga", 0.6681, 0.6681, 0.0561], ["Ga", 0.8343, 0.0012, 0.056], ["Ga", 0.6668, 0.1667, 0.0558], ["Ga", 0.8332, 0.4999, 0.0553], ["Ga", 0.0001, 0.8331, 0.0547], ["Ga", 0.9991, 0.3322, 0.0558], ["N", 0.0, 0.5, 0.0692], ["N", 0.1667, 0.8333, 0.0692], ["N", 0.0, 0.0, 0.0692], ["N", 0.1667, 0.3333, 0.0692], ["N", 0.3333, 0.6667, 0.0692], ["N", 0.3333, 0.1667, 0.0692], ["N", 0.5, 0.5, 0.0692], ["N", 0.6667, 0.8333, 0.0692], ["N", 0.5, 0.0, 0.0692], ["N", 0.6667, 0.3333, 0.0692], ["N", 0.8333, 0.6667, 0.0692], ["N", 0.8333, 0.1667, 0.0692], ["Ga", 0.0, 0.5, 0.111], ["Ga", 0.1667, 0.8333, 0.111], ["Ga", 0.0, 0.0, 0.111], ["Ga", 0.1667, 0.3333, 0.111], ["Ga", 0.3333, 0.6667, 0.111], ["Ga", 0.3333, 0.1667, 0.111], ["Ga", 0.5, 0.5, 0.111], ["Ga", 0.6667, 0.8333, 0.111], ["Ga", 0.5, 0.0, 0.111], ["Ga", 0.6667, 0.3333, 0.111], ["Ga", 0.8333, 0.6667, 0.111], ["Ga", 0.8333, 0.1667, 0.111], ["N", 0.1667, 0.6667, 0.1247], ["N", 0.3333, 1.0, 0.1247], ["N", 0.1667, 0.1667, 0.1247], ["N", 0.3333, 0.5, 0.1247], ["N", 0.5, 0.8333, 0.1247], ["N", 0.5, 0.3333, 0.1247], ["N", 0.6667, 0.6667, 0.1247], ["N", 0.8333, 1.0, 0.1247], ["N", 0.6667, 0.1667, 0.1247], ["N", 0.8333, 0.5, 0.1247], ["N", 0.0, 0.8333, 0.1247], ["N", 1.0, 0.3333, 0.1247], ["Ga", 0.1667, 0.6667, 0.1665], ["Ga", 0.3333, 1.0, 0.1665], ["Ga", 0.1667, 0.1667, 0.1665], ["Ga", 0.3333, 0.5, 0.1665], ["Ga", 0.5, 0.8333, 0.1665], ["Ga", 0.5, 0.3333, 0.1665], ["Ga", 0.6667, 0.6667, 0.1665], ["Ga", 0.8333, 1.0, 0.1665], ["Ga", 0.6667, 0.1667, 0.1665], ["Ga", 0.8333, 0.5, 0.1665], ["Ga", 0.0, 0.8333, 0.1665], ["Ga", 1.0, 0.3333, 0.1665], ["N", 0.0, 0.5, 0.1802], ["N", 0.1667, 0.8333, 0.1802], ["N", 0.0, 0.0, 0.1802], ["N", 0.1667, 0.3333, 0.1802], ["N", 0.3333, 0.6667, 0.1802], ["N", 0.3333, 0.1667, 0.1802], ["N", 0.5, 0.5, 0.1802], ["N", 0.6667, 0.8333, 0.1802], ["N", 0.5, 0.0, 0.1802], ["N", 0.6667, 0.3333, 0.1802], ["N", 0.8333, 0.6667, 0.1802], ["N", 0.8333, 0.1667, 0.1802], ["Ga", 0.0, 0.5, 0.2221], ["Ga", 0.1667, 0.8333, 0.2221], ["Ga", 0.0, 0.0, 0.2221], ["Ga", 0.1667, 0.3333, 0.2221], ["Ga", 0.3333, 0.6667, 0.2221], ["Ga", 0.3333, 0.1667, 0.2221], ["Ga", 0.5, 0.5, 0.2221], ["Ga", 0.6667, 0.8333, 0.2221], ["Ga", 0.5, 0.0, 0.2221], ["Ga", 0.6667, 0.3333, 0.2221], ["Ga", 0.8333, 0.6667, 0.2221], ["Ga", 0.8333, 0.1667, 0.2221], ["N", 0.1667, 0.6667, 0.2357], ["N", 0.3333, 1.0, 0.2357], ["N", 0.1667, 0.1667, 0.2357], ["N", 0.3333, 0.5, 0.2357], ["N", 0.5, 0.8333, 0.2357], ["N", 0.5, 0.3333, 0.2357], ["N", 0.6667, 0.6667, 0.2357], ["N", 0.8333, 1.0, 0.2357], ["N", 0.6667, 0.1667, 0.2357], ["N", 0.8333, 0.5, 0.2357], ["N", 0.0, 0.8333, 0.2357], ["N", 1.0, 0.3333, 0.2357], ["H", 0.3333, 1.0, 0.2575], ["H", 0.1667, 0.1667, 0.2575], ["H", 0.3333, 0.5, 0.2575], ["H", 0.5, 0.8333, 0.2575], ["H", 0.6667, 0.6667, 0.2575], ["H", 0.6667, 0.1667, 0.2575], ["H", 0.8333, 0.5, 0.2575], ["H", 0.0, 0.8333, 0.2575], ["H", 1.0, 0.3333, 0.2575], ["O", 0.5394, 0.7922, 0.9185], ["O", 0.6022, 0.7225, 0.7754], ["O", 0.6653, 0.9651, 0.7769], ["O", 0.4854, 0.763, 0.6803], ["B", 0.623, 0.4708, 0.8084], ["O", 0.1224, 0.916, 0.763], ["B", 0.9264, 0.8272, 0.6537], ["O", 0.1185, 0.4747, 0.9218], ["O", 0.9907, 0.4669, 0.9622], ["O", 0.6175, 0.8314, 0.6393], ["O", 0.643, 0.2261, 0.8578], ["O", 0.1944, 0.3201, 0.7448], ["B", 0.9161, 0.7577, 0.8065], ["B", 0.1309, 0.7223, 0.8171], ["O", 0.1972, 0.3315, 0.9019], ["B", 0.0081, 0.7905, 0.7056], ["O", 0.4661, 0.9648, 0.6383], ["B", 0.7182, 0.0906, 0.7626], ["O", 0.1828, 0.8855, 0.9606], ["O", 0.1252, 0.0849, 0.7329], ["O", 0.6793, 0.9579, 0.8657], ["O", 0.9966, 0.1425, 0.8738], ["O", 0.3657, 0.558, 0.9163], ["O", 0.0075, 0.7115, 0.8099], ["B", 0.1068, 0.5989, 0.9162], ["O", 0.4725, 0.4186, 0.7065], ["O", 0.021, 0.5848, 0.8947], ["B", 0.688, 0.3309, 0.8389], ["O", 0.6066, 0.1252, 0.6846], ["O", 0.8118, 0.6994, 0.6393], ["B", 0.5415, 0.6537, 0.8], ["B", 0.6145, 0.344, 0.9375], ["O", 0.1411, 0.3602, 0.9615], ["O", 0.682, 0.5761, 0.6805], ["B", 0.97, 0.4387, 0.6626], ["B", 0.0745, 0.4241, 0.9518], ["O", 0.3037, 0.7262, 0.7144], ["O", 0.9596, 0.8073, 0.6801], ["O", 0.7367, 0.7353, 0.8746], ["O", 0.8195, 0.9559, 0.9205], ["O", 0.8123, 0.3743, 0.8244], ["O", 0.3001, 0.3206, 0.8079], ["O", 0.3181, 0.4811, 0.8447], ["O", 0.2257, 0.0862, 0.8221], ["O", 0.5028, 0.9724, 0.9633], ["B", 0.5881, 0.4505, 0.6922], ["B", 0.532, 0.1873, 0.6865], ["O", 0.3289, 0.8832, 0.679], ["O", 0.6933, 0.4623, 0.785], ["B", 0.0381, 0.3285, 0.7015], ["O", 0.198, 0.3415, 0.6366], ["O", 0.707, 0.8689, 0.963], ["O", 0.2935, 0.2645, 0.8569], ["O", 0.1973, 0.0254, 0.8707], ["B", 0.9415, 0.6495, 0.893], ["Ti", 0.6928, 0.8524, 0.8924], ["B", 0.6805, 0.601, 0.6518], ["O", 0.4566, 0.6868, 0.8154], ["O", 0.4128, 0.9316, 0.866], ["O", 0.8622, 0.4441, 0.6774], ["O", 0.3691, 0.1663, 0.6376], ["B", 0.2422, 0.3303, 0.6621], ["B", 0.2149, 0.0177, 0.8995], ["O", 0.5616, 0.5305, 0.6372], ["O", 0.2086, 0.848, 0.6361], ["B", 0.8374, 0.9317, 0.9492], ["B", 0.7348, 0.9825, 0.7198], ["B", 0.2674, 0.1865, 0.8012], ["B", 0.1217, 0.2044, 0.7278], ["B", 0.1789, 0.0539, 0.7565], ["O", 0.8345, 0.7603, 0.8284], ["O", 0.6096, 0.3931, 0.8326], ["O", 0.715, 0.4634, 0.9239], ["B", 0.6483, 0.8475, 0.7627], ["O", 0.201, 0.5129, 0.767], ["O", 0.0379, 0.2059, 0.7066], ["O", 0.121, 0.7724, 0.7081], ["O", 0.4899, 0.2693, 0.923], ["O", 0.9046, 0.6875, 0.9179], ["B", 0.1587, 0.4229, 0.7446], ["O", 0.9074, 0.6685, 0.8662], ["O", 0.622, 0.3438, 0.687], ["O", 0.9805, 0.9454, 0.639], ["O", 0.6366, 0.3005, 0.9626], ["O", 0.798, 0.1428, 0.9622], ["O", 0.561, 0.5492, 0.81], ["B", 0.9827, 0.8244, 0.7569], ["B", 0.1189, 0.5548, 0.7803], ["B", 0.2475, 0.7951, 0.6996], ["O", 0.0209, 0.5081, 0.6383], ["O", 0.2498, 0.1233, 0.918], ["O", 0.7779, 0.1234, 0.6379], ["B", 0.3953, 0.4848, 0.7019], ["O", 0.7243, 0.2043, 0.7748], ["O", 0.9613, 0.9742, 0.9611], ["B", 0.3602, 0.2065, 0.9355], ["O", 0.7813, 0.6289, 0.962], ["O", 0.1789, 0.6477, 0.8022], ["O", 0.3954, 0.142, 0.6868], ["O", 0.2769, 0.1566, 0.7733], ["B", 0.3299, 0.1715, 0.6645], ["O", 0.981, 0.4971, 0.7731], ["O", 0.7653, 0.1017, 0.7349], ["O", 0.6936, 0.3498, 0.6388], ["O", 0.2987, 0.4442, 0.6808], ["O", 0.1849, 0.7057, 0.9334], ["O", 0.752, 0.9898, 0.6911], ["O", 0.0803, 0.4288, 0.7225], ["B", 0.3679, 0.6181, 0.8375], ["Ti", 0.6516, 0.0073, 0.9437], ["B", 0.3089, 0.3596, 0.836], ["O", 0.2385, 0.2121, 0.6726], ["B", 0.2352, 0.4564, 0.9136], ["O", 0.6803, 0.8573, 0.734], ["B", 0.1852, 0.8337, 0.9351], ["O", 0.4192, 0.5977, 0.7175], ["O", 0.211, 0.807, 0.8385], ["O", 0.0093, 0.3518, 0.6747], ["B", 0.4366, 0.678, 0.9334], ["B", 0.8009, 0.5915, 0.9357], ["O", 0.1896, 0.8894, 0.9087], ["O", 0.8914, 0.7882, 0.7794], ["Ti", 0.6549, 0.0112, 0.6624], ["O", 0.4091, 0.6709, 0.9614], ["B", 0.33, 0.8989, 0.6501], ["B", 0.4004, 0.697, 0.7037], ["Ti", 0.592, 0.0586, 0.874], ["B", 0.8268, 0.7222, 0.8566], ["B", 0.4837, 0.7424, 0.6511], ["B", 0.0937, 0.233, 0.8874], ["O", 0.3388, 0.2335, 0.9627], ["O", 0.6286, 0.0851, 0.9108], ["O", 0.3667, 0.6622, 0.6368], ["O", 0.3318, 0.6926, 0.8555], ["B", 0.2388, 0.1252, 0.8504], ["Ti", 0.8069, 0.3858, 0.7863], ["B", 0.3206, 0.8107, 0.8527], ["B", 0.7365, 0.3823, 0.6653], ["O", 0.9346, 0.7805, 0.73]]}, "definitions": "The barrier for holes is the channel's valence edge less the insulator's, and that for electrons is the insulator's conduction edge less the channel's. By our own rule, the glass's valence edge passes over one filled level for every 20 anions, which in oxides usually puts it 0.2 to 0.7 eV under the highest, and with nitrogen can put it further. Its conduction edge passes over up to as many empty levels that are spread over fewer than ten atoms.", "notes_on_the_results": {"known_limit": "Against 12 measured cases on GaN and SiC, ten of this method's conduction edges were within about 0.8 eV, as often high as low. MgO's was about 3 eV too low, and that of an oxide of Al and Ti 1.5 eV too high. So a change in the barrier for electrons between insulators was no better than predicting none. "}, "run_times": ["r²SCAN and HSE06 on the channel's crystal (4 atoms): 11 s on 16 vCPUs (Intel Xeon).", "melt, quench and vibrations of the glass with PET-MAD, 6 runs (130 atoms): 2,050 to 2,421 s each on 4 vCPUs (Intel Xeon).", "r²SCAN relaxation of the glass in the DFT code, 6 runs (130 atoms): 234 to 874 s each on 16 vCPUs (AMD EPYC).", "levels of the glass in the DFT code, once with HSE06 and twice with dielectric-dependent PBE0, 6 runs (130 atoms): 256 to 439 s each on 16 vCPUs (AMD EPYC).", "melt and quench of the insulator on the channel with PET-MAD, 10 runs (307 atoms): 1,335 to 2,073 s each on 16 vCPUs (AMD EPYC, Intel Xeon).", "r²SCAN relaxation of the stack in the DFT code, 10 runs (397 atoms): 421 to 1,012 s each on 16 vCPUs (AMD EPYC, Intel Xeon)."]}